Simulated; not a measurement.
{"formula": "Ag3In", "space_group": "Pm-3m", "property": "lattice thermal conductivity", "of": {"temperature_K": 600}, "method": {"name": "the phonons' Boltzmann equation with three-phonon, four-phonon and isotope scattering but none by electrons, and wave-like tunnelling between branches, on forces from r²SCAN", "program": "The DFT code, phono3py 4.13 and FourPhonon 1.3, with our own scripts for the force constants", "known_error": "In our tests near 300 K, some in PBEsol, crystals that were too anharmonic for this method or had imaginary modes came out at 0.3 to 4 times the measured value."}, "notes": ["In r²SCAN the crystal has no gap, or one of under 0.1 eV. Heat that electrons carry, which is most of a good metal's, is left out, and so is their scattering of phonons. In our test, InAs, InSb and black phosphorus, whose calculated gaps are under 0.1 eV, came within 13% of their measured conductivities. Cu, TiC and θ-TaN came within 15% of the lattice's part in published calculations that have that scattering, but W was 4 times as high. Al was about 2 to 3.5 times as high as published even without it.", "The supercells' electrons are smeared by 0.2 eV, which weakens any anomaly that comes from the Fermi surface.", "Wavevectors q are in the reciprocal axes of the conventional cell.", "The remaining notes are on the crystal's structure and ground state.", "A real form can lie above another if it is made at high pressure or temperature. DFT can also misrank two forms, as r²SCAN puts rutile above anatase, and hcp Co above bcc."], "caution": "Some of these results are doubtful; see the notes after them.", "structure": {"cell": {"a": 4.186}, "sites": [["Ag", "3c", 0, 0.5, 0.5], ["In", "1a", 0, 0, 0]], "relaxed_in": "r²SCAN", "starting_structure": "a measured one from the Crystallography Open Database"}, "values": {"conductivity_W_per_m_K": null}, "ground_state": {"method": "r²SCAN", "program": "dft", "energy_above_hull_meV_per_atom": 13, "magnetic_order": "none"}, "notes_on_the_results": {"notes": ["The conductivity isn't settled at 600 K, since in displacements as large as thermal motion's the cubic forces are 34.9% of the harmonic ones, and we trust this perturbation theory only up to 30%. The fitted force constants give no imaginary phonon.", "Its phonons' widths are on average 14.4% of their frequencies, where we trust this perturbation theory only up to 8%. The solution itself came to 0.88 W/(m K), as a mean over directions. That and the figures below may be far off, and count as no values. In our tests, crystals that were too anharmonic mostly came out at 0.4 to 0.9 times their measured conductivities, but CuI at 4 times. The force constants were fitted to the forces in 72 randomly displaced supercells, without the long-range forces of Born charges, which need a gap.", "The heat capacity is 2.25 MJ/(m³ K). In displacements as large as classical thermal motion's, the cubic forces are 35% of the harmonic ones. The strongest bonds set that figure, which says little of a loosely held atom. Over all the modes, most of which carry little heat, the phonons' widths are on average 14.4% of their frequencies. Four-phonon collisions make 31% of the scattering of those that carry the heat.", "Half of the heat is carried by phonons below 54 cm⁻¹, and nine tenths below 106, in a spectrum that reaches 157. Half is carried by free paths of over 1.7 nm, in modes that hold 4.2% of the heat capacity. Half is carried by phonons that are faster than 1.6 km/s, and half by those that live longer than 0.85 ps. These medians follow whichever modes still carry the heat, so more scattering can raise them.", "By frequency, in steps of 20 cm⁻¹ from zero, the shares of the heat are 14, 25, 16, 17, 14 and 10%, with 5% above 120. By branch, counted from the lowest at each wavevector, the first 6 carry 19, 15, 30, 4, 3 and 4%, and the other 6 together 24%.", "These are the 8 modes with the largest shares of the heat on this mesh of 3,375 wavevectors, each with its number of equivalent wavevectors, its frequency, speed and lifetime, and their joint share: branch 3 at q = (1/15, 0, 0), ×6, 16 cm⁻¹, 3.1 km/s, 25 ps, 6.2%; branch 3 at q = (1/15, 1/15, 0), ×12, 26 cm⁻¹, 3.5 km/s, 8.3 ps, 4.4%; branch 3 at q = (2/15, 1/15, 0), ×24, 40 cm⁻¹, 3.4 km/s, 4.0 ps, 3.1%; branch 1 at q = (2/15, 1/15, 0), ×24, 16 cm⁻¹, 2.2 km/s, 5.6 ps, 1.8%; branch 3 at q = (1/15, 1/15, 1/15), ×8, 33 cm⁻¹, 3.5 km/s, 5.2 ps, 1.7%; branch 3 at q = (2/15, 0, 0), ×6, 33 cm⁻¹, 3.1 km/s, 9.2 ps, 1.7%; branch 3 at q = (2/15, 1/15, 1/15), ×24, 45 cm⁻¹, 3.4 km/s, 2.2 ps, 1.6%; branch 2 at q = (1/15, 0, 0), ×6, 11 cm⁻¹, 2.0 km/s, 14 ps, 1.4%. The modes nearest Γ also stand for the longer waves that the mesh misses, so their shares, and those of the lowest frequencies, depend on the mesh. The four-phonon rates are sampled at random, so the lifetime and share of a mode that is scattered mostly that way can be far off.", "It would be 45% higher without four-phonon scattering, the same with one isotope of each element, and 1% lower by relaxation times, which treat every collision as resisting the flow. Tunnelling between modes gives 19% of it, or 0.17 W/(m K), which is left out of the shares of the heat above. Tunnelling isn't calculated again for any figure in grains, with one isotope or without four-phonon scattering. Our own correction for the longest sound waves, which phono3py's mesh samples poorly, gives 6% of the conductivity. In grains of 100 nm, whose walls scatter every phonon, it is 0.82 W/(m K), or 93% as much.", "At 600 K its phonons are strongly damped. Heat then also shifts their frequencies, which is left out, and can change the value by a third or more.", "A separate calculation of its harmonic spectrum, by frozen waves, found no imaginary mode at its own wavevectors.", "The remaining notes are on the crystal's structure and ground state.", "The crystal lies 13 meV per atom above another structure of this formula, one built by analogy with a form of Au₃In, in space group Pmmn."]}, "run_times": {"this_property": ["Drawing of randomly displaced supercells: 1 s on 4 vCPUs (AMD EPYC).", "r²SCAN single point, 74 runs: from 10 s (16 atoms, 75 k-points) to 84 s (32 atoms, 80 k-points) on 16 vCPUs, summing to 34 min.", "r²SCAN single point, 2 runs (16 atoms, 4×4×4 k-mesh): 59 to 68 s each on 4 vCPUs (Intel Xeon).", "phono3py and FourPhonon, phonon Boltzmann transport with three-phonon scattering and randomly sampled four-phonon processes, after a fit of force constants to given forces (4 atoms, 3,375 three-phonon q-points): 76 s on 16 vCPUs (AMD EPYC).", "Together these used 9.4 vCPU-hours."]}}